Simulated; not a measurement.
{"formula": "Sc6WO12", "space_group": "R-3", "property": "point defect", "of": {"defect": "Cl on O's site", "site": ["O", "18f", 0.0243, 0.1848, 0.8796]}, "method": {"name": "HSE06 supercell at one k-point, with the atoms held where r²SCAN left them after a search in PBEsol, and corrected for its size", "program": "VASP 6.6.1, with our DFT code for the band gap and the permittivities, and pydefect 0.10.1 for the correction", "known_error": "Twenty donors' levels were 0.13 eV from measured ones on average, but the eight deeper than 0.1 eV were 0.3 off and the worst 1.2."}, "notes": ["Charges from +1 to −1 were calculated, in a supercell of 114 atoms whose images lie 11.1 Å apart. There, at one mean-value k-point, away from Γ, VASP relaxed nine defect structures with PBEsol, and then, with r²SCAN, the best at each charge that the defect held. A relaxation stops, often at its first step in the second functional, once it is predicted to gain under 4 meV more in the first or 8 meV in the second, and that gain is counted. One that runs out of steps may have up to 50 meV left. The size correction (after Kumagai and Oba) uses a static permittivity of 23 to 34 by axis. Of two sites it is on the one that is lowest at a charge of +1, by 0.35 eV in PBEsol. Its other charges were started only there, and on another site its levels may differ.", "Only the nearest neighbours are listed, so longer bonds may be left out.", "In such a compound of W, HSE06's gap may be too wide as well as too narrow, and the levels' depths err with it.", "The remaining notes are on the crystal's structure and ground state.", "In a wide-gap oxide of Ti, V, Nb, Ta, Mo or W, the gap in r²SCAN is typically 0 to 15% below the measured edge of absorption, by our tests."], "caution": "Some of these results are doubtful; see the notes after them.", "structure": {"cell": {"a": 9.242, "c": 8.728}, "sites": [["Sc", "18f", 0.0331, 0.2498, 0.639], ["W", "3a", 0, 0, 0], ["O", "18f", 0.0243, 0.1848, 0.8796], ["O", "18f", 0.0242, 0.2169, 0.3945]], "relaxed_in": "r²SCAN", "starting_structure": "a calculated one from the Materials Cloud three-dimensional crystals database, as copied in the data set Massive Atomic Diversity"}, "values": {"host_band_gap_eV": 4.66, "stable_charges": [1, 0], "further_charges_may_be_stable": true, "transition_levels": [{"charges": "+1/0", "above_valence_band_eV": 3.77, "below_conduction_band_eV": 0.89}]}, "ground_state": {"method": "r²SCAN", "program": "our DFT code", "energy_above_hull_meV_per_atom": 0, "magnetic_order": "none"}, "notes_on_the_results": {"notes": ["VASP then ran HSE06 on two of the defect's structures and on the perfect cell, with the atoms held. Those are the states that were stable in r²SCAN or might become so, and the hybrid hasn't tested any other charge. The valence-band top is the perfect cell's highest level, moved by r²SCAN's step from its k-point to the true top, and the gap of 4.7 eV is HSE06's by our DFT code. These values leave out spin–orbit coupling, which narrows the ground state's gap by 0.07 eV.", "As the Fermi level rises through the gap, the defect's charge goes from +1 to 0. (+1/0) lies 3.77 eV above the valence-band top and 0.89 eV below the conduction-band bottom. No negative state was found to be stable in the gap (but no starting structure put a second electron into the first one's distortion).", "Counting from the valence-band top, the study from r²SCAN's energies, in the same gap, has (+1/0) at 3.65 eV. That study's energy at a charge of 0 isn't plain r²SCAN's, whose self-interaction tends to spread a carrier. The trapped electron's energy is taken from its orbital, as calculated in the same structure without that carrier.", "At a charge of +1, it has 3 Sc at 2.41 to 2.67 Å, 1 W at 2.42 Å and 7 O at 2.71 to 2.88 Å, where O had 1 W at 1.92 Å, 3 Sc at 2.18 to 2.70 Å and 7 O at 2.64 to 2.96 Å. At a charge of 0, with one unpaired electron and 82% of the atoms' spin on one W, it has 1 W at 2.38 Å, 3 Sc at 2.41 to 2.66 Å and 6 O at 2.70 to 2.90 Å, where O had 1 W at 1.92 Å, 3 Sc at 2.18 to 2.70 Å and 6 O at 2.64 to 2.96 Å.", "With self-interaction taken out, the study in r²SCAN traps an electron 1.01 eV from the conduction-band bottom, at a charge of 0. Methods can differ by half an eV or more on such a carrier, even on one structure.", "At a charge of −1 the extra electrons spread widely from each of the search's usual starting structures that settled in PBEsol, whose conduction band lies too low. So four distorted starting structures were relaxed again at a k-point where that band lies 0.06 eV higher. None gave a settled structure with those electrons localised in the gap. A DX centre isn't ruled out."]}, "run_times": {"this_property": ["Our DFT code, HSE06 single point with band energies (19 atoms, 3×3×3 k-mesh, bands at 6 k-points): 71 s on 16 vCPUs (AMD EPYC).", "Our DFT code, r²SCAN single point with band energies (19 atoms, 100 k-points, bands at 4 k-points): 12 s on 4 vCPUs (AMD EPYC).", "Our DFT code, r²SCAN DFPT Γ-point phonons, permittivity and Born charges with their ground state (19 atoms, 54 k-points, further k-points of its own for the field's response): 31 s on 16 vCPUs (AMD EPYC).", "pydefect, finite-size charge corrections, 17 runs: 2 to 6 s each on 4 vCPUs, summing to 49 s.", "Its runs, timed or not, include those on the perfect crystal, and the semilocal search for the defect's structures."]}}